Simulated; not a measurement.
{"formula": "Sc9Mg3O2", "space_group": "P-3m1", "property": "orbital make-up of the electronic states", "method": {"name": "r²SCAN, with Löwdin's projections of the states", "program": "our DFT code", "known_error": "In our tests on 61 crystals, our DFT code and VASP agreed within 0.05 eV on a centre and 1 point on a share nine times in ten, but another choice of orbitals often changes a share by 10 to 60% of itself, and typically moves a centre by 0.1 eV, or by 0.3 for an early metal's d and 0.7 for a metal's p."}, "notes": ["Our DFT code projects the states on free atoms' orbitals, made orthogonal by Löwdin's method, and our own script averages over energy, so counts and shares are approximate."], "caution": "The crystal's structure or ground state is in some doubt; see the notes after the results.", "values": {"filled_shells": null, "shares_at_the_fermi_level_percent": null}, "structure": {"cell": {"a": 6.397, "c": 7.84}, "sites": [["Sc", "3e", 0.5, 0, 0], ["Sc", "6i", 0.1698, 0.8302, 0.3275], ["Mg", "1a", 0, 0, 0], ["Mg", "2d", "1/3", "2/3", 0.6643], ["O", "2d", "1/3", "2/3", 0.1584]], "relaxed_in": "r²SCAN", "starting_structure": "a calculated one from the Alexandria database"}, "ground_state": {"method": "r²SCAN", "program": "our DFT code", "energy_above_hull_meV_per_atom": 36, "magnetic_order": "ferromagnetic", "kind_of_order_is_decided_in_this_method": false}, "notes_on_the_results": {"notes": ["A run for this analysis departs from the ground state's: a moment differs by 0.42 μB. So one of the two isn't converged, or they are in different states. For that reason its figures, which follow, don't count as the crystal's values. Filled states per atom, of the shells that this analysis covers, with their centre, and in brackets their mean energies around the 10% and the 90% mark: Sc 3d, 2.0 electrons at −1.08 eV (−4.60 to −0.21); O 2p, 5.0 electrons at −6.76 eV (−7.13 to −6.10). Energies are from the Fermi level, and states are counted down to −12 eV. A shell may have gaps between its marks, and a little weight in a distant band can pull either one far out. The d shell of Sc is wide enough to take in part of its neighbours' states, so its count can be too high.", "A run for this analysis departs from the ground state's: a moment differs by 0.42 μB. So one of the two isn't converged, or they are in different states. For that reason its figures, which follow, don't count as the crystal's values. States at the Fermi level, per eV and per atom of each element: Sc 3d 1.143 and O 2p 0.055. So the states there are 89% Sc 3d, 1% O 2p and 10% in other orbitals. The d shell of Sc is wide enough to take in part of its neighbours' states, so its share can be too high. All the states, of both spins, per eV and atom: 0.826 at the Fermi level. Below it they average 0.583 over 0.3 eV and 0.803 over 1.5 eV, and above it 1.023 and 1.117. Within 1.5 eV of the Fermi level, and averaged over about 0.1 eV, that density is highest (1.72) at +1.30 eV. It is lowest (0.49) at the lower end of that range.", "The remaining notes are on the crystal's structure and ground state.", "The magnetic order is undecided, since the lowest states are too close to rank with confidence. DFT often gives a metal weak moments that the real one lacks, so this one's may not be real."]}, "run_times": {"this_property": ["Our DFT code, r²SCAN single point with density of states, 3 runs (14 atoms, 1,296-point k-mesh for the density of states, spin-polarised): from 59 s (245 k-points) to 2.5 min (700 k-points) on 16 vCPUs (AMD EPYC), summing to 5.5 min."]}}